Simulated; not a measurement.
{"formula": "Zn5SeS4", "space_group": "I-4m2", "property": "spin–orbit splittings at the band edges", "method": {"name": "r²SCAN with spin–orbit coupling", "program": "dft", "known_error": "In our tests on 11 semiconductors with no atom heavier than tellurium, r²SCAN's split-off energies were typically 5% under the measured ones (in Carrier and Wei, arXiv:cond-mat/0403409), while its gaps are usually too narrow, and its spin splittings have had only one test against measurement (Sakano et al., arXiv:1205.3005)."}, "notes": ["The bands, and so the gap, were made self-consistent with spin–orbit coupling, with no atom moved.", "The remaining notes are on the crystal's structure and ground state.", "The gap in r²SCAN is typically 20 to 30% too narrow, by our tests."], "values": {"r²SCAN_gap_without_the_coupling_eV": 2.43, "r²SCAN_gap_with_the_coupling_eV": 2.37, "valence_top_at": "Γ", "conduction_bottom_at": "Γ", "valence_split_off_energy_eV": 0.15, "valence_spin_splitting_meV": 0, "valence_spin_splitting_coefficient_α_eV_Å": "under 0.05", "conduction_spin_splitting_meV": 0, "conduction_spin_splitting_coefficient_α_eV_Å": "under 0.05"}, "structure": {"cell": {"a": 3.851, "c": 27.2}, "sites": [["Zn", "2a", 0, 0, 0], ["Zn", "4e", 0, 0, 0.1957], ["Zn", "4e", 0, 0, 0.4022], ["Se", "2c", 0, 0.5, 0.25], ["S", "4f", 0, 0.5, 0.0489], ["S", "4f", 0, 0.5, 0.6468]], "relaxed_in": "r²SCAN", "starting_structure": "a calculated one from the Materials Project"}, "ground_state": {"method": "r²SCAN", "program": "dft", "energy_above_hull_meV_per_atom": 6, "magnetic_order": "none"}, "notes_on_the_results": {"notes": ["Without the coupling, the valence edge at Γ has three levels within 90 meV. With it, the second pair of levels there lies 72 meV lower than the first, and the third 207 meV lower. That fits one threefold level which the crystal field has split, with a split-off energy of 153 meV, though the levels' orbitals weren't examined.", "Without the coupling, the conduction edge isn't a threefold level that lies clear of the other bands, so it gets no split-off energy.", "Spins at the valence edge: the band's two branches lie within 1 meV of each other. Near Γ they have no splitting that is linear in k, or one with a coefficient under 0.05 eV Å.", "Spins at the conduction edge: the band's two branches lie within 1 meV of each other. Near Γ they have no splitting that is linear in k, or one with a coefficient under 0.05 eV Å."]}, "run_times": {"this_property": ["r²SCAN+SOC single point with band energies (10 atoms, 49 k-points, with a search for the band edges): 81 s on 16 vCPUs (Intel Xeon)."]}}